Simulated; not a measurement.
{"formula": "Bi4GeTe7", "space_group": "P-3m1", "property": "Seebeck coefficient against doping and temperature", "of": {"carriers": "holes"}, "method": {"name": "Boltzmann equation at a constant relaxation time, on HSE06's bands with spin–orbit coupling, as our own script fitted them to its levels and r²SCAN's", "program": "The DFT code and BoltzTraP2 26.3.1", "known_error": "In our tests on five undoped semimetals at 300 K, it had the wrong sign in two, and missed the measured coefficients by 8 to 79 μV/K, while it gave another, Fe₂VAl, a false gap of about 1 eV. In later tests with the DFT code on ScAs and WSi₂, whose bands overlap by over 1 eV, it had the right signs, and missed their small coefficients by up to 7 μV/K. In our tests on 16 doped crystals with gaps under 1 eV in r²SCAN, it missed 66 measured coefficients by 20 μV/K in the median, and nine in ten by under 70. Our checks add no k-points between the lines that a note describes, so a value can occasionally be off by several times what they show, above all where many bands cross near an edge, as in a supercell."}, "notes": ["Each mass is that of one parabolic band with as many holes and the same conductivity or Seebeck coefficient. Those are of the holes alone, and count the undoped crystal's own among them.", "While one sign of carrier conducts, the coefficient depends on how the relaxation time changes with energy, and not on its length. The second set of values has scattering in proportion to the density of states, which in doped crystals missed measurements by more, nearly always falling short, and sometimes had the wrong sign.", "The highest power factor is sought among the dopings of 10¹⁷ to 10²¹ per cm³ that give the coefficient the carriers' own sign, and leave the Fermi level within 0.5 eV of the gap.", "Doping only moves the Fermi level in the static crystal's bands, which is crude at 10²¹ per cm³. Phonon drag and polarons are left out, and whether the crystal can be so doped or so heated isn't calculated.", "The remaining notes are on the crystal's structure and ground state.", "Without spin–orbit coupling, the gap in r²SCAN+rVV10 of a compound of Pb, Bi or Po can be far wider than the real one, as it is in PbTe and Bi₂Te₃.", "With spin–orbit coupling a gap in r²SCAN+rVV10 is usually too narrow, so it needn't be nearer the real one than the gap without."], "caution": "Some of these results are doubtful; see the notes after them.", "values": {"net_doping_per_cm3": [1e+18, 1e+19, 1e+20, 1e+21], "seebeck_coefficient_microvolt_per_K": {"300 K": [34, 157, 123, null], "600 K": [28, 118, 172, null], "900 K": [14, 44, 171, null]}, "seebeck_coefficient_with_scattering_by_density_of_states_microvolt_per_K": {"300 K": [-15, null, 25, null], "600 K": [-39, -31, 11, null], "900 K": [-40, -39, -18, -20]}, "seebeck_coefficient_by_axis_microvolt_per_K": {"a": {"300 K": [29, 147, 118, 3], "600 K": [10, 99, 165, 35], "900 K": [-7, 22, 157, 71]}, "c": {"300 K": [232, 368, 152, null], "600 K": [306, 334, 213, null], "900 K": [262, 276, null, null]}}, "conductivity_over_relaxation_time_1e18_per_ohm_m_s": {"300 K": [0.53, 1.2, 9.8, null], "600 K": [1.8, 2.0, 7.9, null], "900 K": [4.0, 4.0, 6.9, null]}, "conductivity_over_relaxation_time_by_axis_1e18_per_ohm_m_s": {"a": {"300 K": [0.77, 1.7, 13, 43], "600 K": [2.6, 2.8, 10, 42], "900 K": [5.5, 5.5, 8.8, 37]}, "c": {"300 K": [0.037, 0.16, 4.2, null], "600 K": [0.33, 0.5, 3.5, null], "900 K": [0.92, 1.0, null, null]}}, "undoped_seebeck_coefficient_microvolt_per_K": {"300 K": -22, "600 K": 17, "900 K": 10}, "undoped_seebeck_coefficient_with_scattering_by_density_of_states_microvolt_per_K": {"300 K": -30, "600 K": -39, "900 K": -40}, "undoped_seebeck_coefficient_by_axis_microvolt_per_K": {"a": {"300 K": -26, "600 K": 0, "900 K": -10}, "c": {"300 K": 146, "600 K": 299, "900 K": 260}}, "undoped_conductivity_over_relaxation_time_1e18_per_ohm_m_s": {"300 K": 0.53, "600 K": 1.8, "900 K": 4.0}, "undoped_conductivity_over_relaxation_time_by_axis_1e18_per_ohm_m_s": {"a": {"300 K": 0.78, "600 K": 2.6, "900 K": 5.5}, "c": {"300 K": 0.033, "600 K": 0.31, "900 K": 0.91}}, "undoped_carriers_of_each_sign_per_cm3": {"300 K": 1.4e+18, "600 K": 8.4e+18, "900 K": 2.6e+19}, "fermi_level_below_the_valence_band_top_eV": {"300 K": [0.01, 0.06, 0.17, 0.37], "600 K": [-0.02, 0.01, 0.13, 0.35], "900 K": [-0.04, -0.03, 0.07, 0.32]}, "conductivity_mass_in_electron_masses": {"300 K": [0.18, 0.24, 0.29, null], "600 K": [0.3, 0.31, 0.36, null], "900 K": [0.44, 0.44, 0.48, null]}, "seebeck_mass_in_electron_masses": {"300 K": [0.21, 0.35, 1.0, null], "600 K": [0.64, 0.67, 0.85, null], "900 K": [0.82, 0.83, 0.87, null]}, "highest_power_factor_over_relaxation_time_1e10_W_per_m_K2_s": {"300 K": null, "600 K": null, "900 K": null}, "doping_at_that_power_factor_per_cm3": {"300 K": null, "600 K": null, "900 K": null}, "seebeck_coefficient_at_that_power_factor_microvolt_per_K": {"300 K": null, "600 K": null, "900 K": null}, "gap_of_these_bands_eV": 0.01}, "structure": {"cell": {"a": 4.359, "c": 24.436}, "sites": [["Bi", "2d", "1/3", "2/3", 0.1523], ["Bi", "2d", "1/3", "2/3", 0.4159], ["Ge", "1a", 0, 0, 0], ["Te", "1b", 0, 0, 0.5], ["Te", "2c", 0, 0, 0.2231], ["Te", "2d", "1/3", "2/3", 0.6549], ["Te", "2d", "1/3", "2/3", 0.9329]], "relaxed_in": "r²SCAN+rVV10", "starting_structure": "a calculated one from the Materials Project"}, "ground_state": {"method": "r²SCAN+rVV10", "program": "dft", "energy_above_hull_meV_per_atom": 11, "magnetic_order": "none"}, "notes_on_the_results": {"notes": ["The bands are r²SCAN's, corrected by a fit to HSE06's own levels at 34 k-points. Near the edges the fit misses a point that is left out of it by about 6 meV, on average.", "The bands have next to no gap or overlap, against next to no gap or overlap in r²SCAN with spin–orbit coupling. A narrow gap or an overlap can change much with the method, and these results with it. HSE06 was made self-consistent on a thin k-mesh, which can widen a narrow gap by about 0.05 eV.", "The sums count the calculated bands' states within 1.2 eV of the band edges, with BoltzTraP2's limit on the Fermi function's argument (fd._FD_XMAX) set to 60. For the second set, our script finds the mean squared velocity at each energy in bins of 0.005 meV, on up to eight randomly shifted k-meshes.", "BoltzTraP2 interpolated the bands from 729 k-points that symmetry leaves distinct, and misses further points near the edges by about 3 meV. The crystal's lattice planes lie up to 24.4 Å apart, so each k-point near a band edge was put on a line of 16 across the zone, at right angles to those planes. As a check, the sums were repeated with lines of half as many, and with a Fourier series that is smoother from one line to the next, and on a coarser mesh of the interpolated bands, each time with other random shifts. That changes the given tables of Seebeck coefficients and conductivities by 5% or less, with a coefficient's size taken as at least 86 μV/K and at most 500. Any that it changes by over 5%, or doesn't give, is null, as is an axis's coefficient wherever its conductivity is. So is any mass or power factor that rests on one, or itself changes by over 10%, or whose best doping isn't settled.", "The undoped crystal's own electrons and holes change the coefficient by 10 μV/K or more up to 10¹⁹ per cm³ at 300 K, up to 10¹⁹ at 600 K and up to 10²⁰ at 900 K, and the second set's often at heavier doping and lower temperature too. Those values hang on the gap, and on giving electrons and holes the same relaxation time.", "The undoped values hang on the gap, and the coefficient above all on the assumption that electrons and holes have the same relaxation time. At 600 and 900 K the two sets disagree even in its sign, so the bands alone don't settle it.", "The values without an axis are for grains of all orientations side by side. It can conduct under 5% as well along c as it does at best, so the coefficient there is of little use, and a few carriers of the other sign can set it."]}, "run_times": {"this_property": ["r²SCAN single point, 2 runs (12 atoms): 7 s (27 k-points) and 13 s (144 k-points) on 4 vCPUs (AMD EPYC).", "r²SCAN single point with band energies (12 atoms, 98 k-points, bands at 39 k-points): 8 s on 16 vCPUs (AMD EPYC).", "r²SCAN single point with band energies (12 atoms, 98 k-points, bands at 3 k-points): 11 s on 4 vCPUs (AMD EPYC).", "r²SCAN+SOC single point with band energies, 14 runs (12 atoms, 98 k-points): from 17 s (bands at 4 k-points) to 2.3 min (bands at 78 k-points) on 16 vCPUs, summing to 14 min.", "Gaussian-process model of a hybrid's correction to the bands, 3 runs: 1 to 2 s each on 4 vCPUs (AMD EPYC), summing to 4 s.", "HSE06+SOC single point with band energies, 5 runs (12 atoms, 16 k-points, bands at 6 k-points, light settings): 3.6 to 4.3 min each on 32 vCPUs (AMD EPYC), summing to 20 min.", "BoltzTraP2, band interpolation and Boltzmann transport, 4 runs (12 atoms, 12 bands): from 37 s (369 irreducible k-points) to 80 s (729 irreducible k-points) on 4 vCPUs (AMD EPYC), summing to 4.1 min.", "Together these used 15 vCPU-hours."]}}